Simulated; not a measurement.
{"material": "amorphous SiO₂/largely crystalline HfO₂ with an oxide layer of 75% Sr and 25% Mo", "family": "dipole layers between amorphous silica and largely crystalline hafnia", "design": {"dopant": "Sr", "codopant": "Mo", "share": 25}, "added_cations_1e14_per_cm2": {"Mo": 1.81, "Sr": 5.44}, "method": "Learned potentials made this structure. NEP89 quenched the two films, and PET-MAD relaxed them, and then, with every mass set to 25 u, melted the middle of the stack at 5000 K, held it at 3200 K for 4.5 ps, cooled it to 1400 K in 9 ps and then to 100 K, and relaxed it. r²SCAN at 500 eV (PAW, Γ point, dipole correction) then relaxed it for up to 12 steps, towards 0.12 eV/Å. Atoms tagged 0 stayed where the potentials put them, and those tagged 2 moved as one body. The undoped stacks' and crystalline oxides' values were calculated beforehand in the DFT code, with the same PAW files. A threshold shift is the vacuum step of a blank, which is the same stack with a layer of HfO₂, less this stack's.", "check_against_measurements": "This method missed its check: for six elements, differences between mean shifts were 0.32 V off, where 0.25 was allowed and predicting no change gives 0.44. That supports a large change's direction, and not its size. The other quantities are unchecked. No measured shift was compared for Mo. Measured with Sr alone, in other stacks: the most negative of five caps of unknown dose (Kirsch et al., Applied Physics Letters, 2008), whose shifts were 0.25 to 0.6 V in size (Sivasubramani et al., VLSI Symposium 2007).", "limits": "There is no silicon channel, gate metal or fixed charge, and the layer was put at the interface by hand. The potentials have no explicit long-range electrostatics. PET-MAD's energies favour large dipoles more than r²SCAN's do, so it probably exaggerates differences between layers. The slab's free faces can set its gap. The melt's height is fixed by an assumed volume for each oxide, which the added thickness mostly repeats.", "note": "This is one small glass. Its step scatters from glass to glass by 0.6 to 1.2 V, depending on the layer, so only the mean of many is a prediction. A state's shares are as the DFT code divides it among the atoms, and another division would give other shares.", "zero_of_the_shifts": "The blank only adds HfO₂ to HfO₂, which should shift nothing, yet its vacuum step lies 0.26 ± 0.05 V from that of the stack with no layer, for an unknown cause. So the zero of these shifts is unsure by about that much, and those from the blank were mostly more negative than the measured ones.", "threshold_shift_of_all_cells_V": {"mean": -0.851, "standard_error": 0.081, "cells": 127, "mean_from_the_stack_with_no_layer": -0.588}, "r2SCAN": {"vacuum_step_hafnia_less_silica_eV": -0.867, "slab_gap_eV": 1.712, "highest_filled_state_shares": {"O": 0.94, "Si": 0.04, "Hf": 0.0, "Sr": 0.02, "Mo": 0.0}, "lowest_empty_state_shares": {"O": 0.37, "Si": 0.0, "Hf": 0.04, "Sr": 0.01, "Mo": 0.59}, "threshold_shift_V": -0.835, "largest_force_left_eV_per_angstrom": 0.087, "dopants": {"Mo": {"effective_coordination_number": 5.04, "oxygen_bond_angstrom": 1.876, "share_of_its_oxygens_on_Si": 0.0, "share_of_its_oxygens_on_Hf": 0.82}, "Sr": {"effective_coordination_number": 5.5, "oxygen_bond_angstrom": 2.554, "share_of_its_oxygens_on_Si": 0.38, "share_of_its_oxygens_on_Hf": 0.54}}, "Si_O_Si_bridges": 45, "oxygens_on_one_Si": 6, "O_O_bonds": 0}, "structure_from_the_learned_potentials": {"cell_angstrom": [10.5, 10.5, 29.0], "elements": "O O O O O Si Si Si Si O Si Si O O O O O O O O Si Si O O Si Si O O O O Si O O Si Si O O Si O O Si Si Si Si O Si O O O O O O Si Si O O O Si O O O O O Si O O O O O Si O O Hf O Hf Hf Hf Hf O O O O O O O O O O O Hf O O O O O O O O O O O O O O Hf Hf Hf O O O O O Hf Hf Hf O O O O O Hf Hf Hf Hf Hf Hf O Hf O Hf Hf O O O O O Hf Hf O O Hf O O O Sr O O O Sr Sr O Mo O O Sr O O O Sr O Sr O Mo O", "tags": "01101001111001001110010101100011110000111111101110000111000000000011100122111121112121122122212112121221121221212121121212212222112211112122211211111111111111111111", "positions_angstrom": [[1.5, 6.109, 8.366], [7.777, 2.245, 12.028], [0.264, 5.41, 14.731], [9.453, 1.032, 5.039], [0.062, 6.723, 12.357], [4.208, 8.184, 6.044], [9.647, 2.476, 5.834], [9.351, 6.03, 11.492], [0.737, 6.68, 13.843], [4.531, 5.874, 14.838], [7.063, 3.715, 9.13], [3.072, 6.487, 8.233], [7.533, 4.379, 7.736], [9.396, 4.46, 12.069], [8.498, 3.562, 5.421], [2.8, 2.696, 7.358], [2.097, 1.595, 9.565], [10.467, 2.312, 11.236], [4.654, 5.917, 12.078], [9.347, 2.106, 7.397], [7.524, 4.675, 6.149], [9.011, 3.074, 11.342], [7.769, 8.031, 7.478], [2.431, 1.927, 12.124], [6.704, 9.218, 7.508], [0.135, 6.983, 8.791], [7.92, 6.633, 11.723], [3.265, 4.152, 5.274], [8.193, 6.123, 5.765], [9.105, 8.671, 5.238], [1.329, 1.452, 10.984], [5.142, 2.309, 12.699], [9.305, 0.308, 9.5], [6.437, 1.316, 12.291], [9.963, 10.041, 5.551], [0.976, 9.902, 5.031], [5.645, 8.907, 6.323], [2.952, 1.328, 8.223], [5.847, 0.659, 10.876], [0.897, 10.406, 11.126], [4.596, 5.204, 10.584], [3.747, 5.691, 13.476], [10.095, 9.652, 10.445], [3.711, 2.956, 12.238], [9.822, 6.082, 9.87], [2.338, 2.895, 5.802], [9.054, 9.274, 11.568], [3.8, 6.35, 9.714], [6.007, 4.728, 9.886], [3.351, 7.867, 7.398], [0.69, 3.065, 5.67], [9.98, 10.101, 7.173], [4.397, 5.188, 5.912], [5.846, 0.723, 9.275], [6.113, 9.531, 9.024], [3.836, 3.764, 10.816], [5.934, 4.643, 5.709], [2.359, 10.478, 5.646], [3.961, 5.355, 7.481], [3.424, 9.337, 5.224], [2.252, 0.192, 7.278], [2.692, 1.472, 5.052], [4.458, 0.77, 8.487], [8.807, 7.499, 6.371], [10.143, 7.243, 7.234], [4.354, 6.725, 5.297], [0.235, 8.461, 9.496], [8.457, 3.497, 9.891], [6.49, 2.19, 8.922], [9.003, 0.622, 7.954], [7.481, 0.161, 7.525], [0.467, 8.035, 14.687], [3.981, 5.006, 23.54], [5.131, 3.255, 23.965], [8.729, 1.372, 19.963], [3.133, 4.706, 19.857], [0.283, 6.659, 18.852], [0.168, 9.969, 18.021], [10.381, 3.264, 23.969], [9.392, 0.15, 16.731], [4.257, 7.884, 18.085], [1.568, 3.336, 20.354], [2.689, 3.262, 23.916], [9.328, 1.746, 14.451], [5.452, 5.006, 22.151], [4.548, 9.827, 16.073], [9.215, 6.673, 20.176], [5.451, 8.508, 22.148], [10.378, 10.264, 23.964], [3.424, 1.012, 16.747], [7.936, 10.262, 23.914], [7.978, 8.512, 21.957], [5.452, 1.509, 22.146], [3.994, 0.2, 19.335], [2.686, 10.259, 23.911], [1.654, 10.063, 20.265], [7.383, 8.29, 15.382], [2.73, 1.514, 21.956], [3.215, 2.249, 15.334], [2.729, 8.513, 21.952], [9.398, 3.354, 19.921], [5.128, 10.258, 23.961], [5.126, 6.756, 23.963], [6.667, 6.756, 20.294], [8.137, 8.416, 19.723], [1.317, 10.264, 22.438], [2.447, 1.451, 19.815], [7.98, 5.01, 21.959], [10.377, 6.761, 23.965], [2.297, 2.343, 18.006], [7.934, 6.765, 23.914], [7.144, 0.771, 15.804], [6.57, 3.258, 22.439], [5.691, 1.64, 19.377], [1.32, 3.265, 22.44], [9.52, 8.104, 18.069], [9.384, 9.947, 19.827], [7.981, 1.514, 21.958], [6.808, 0.015, 20.304], [7.938, 3.262, 23.916], [0.414, 3.388, 18.455], [3.979, 8.507, 23.537], [9.229, 8.511, 23.542], [8.106, 4.913, 19.739], [6.566, 6.758, 22.44], [9.232, 5.011, 23.543], [2.685, 6.763, 23.907], [3.984, 1.508, 23.54], [1.598, 6.878, 20.381], [6.452, 9.515, 16.49], [6.568, 10.26, 22.439], [0.201, 8.513, 22.152], [9.597, 5.115, 18.145], [4.083, 2.909, 19.972], [6.69, 8.406, 18.273], [1.583, 8.183, 18.247], [9.233, 1.513, 23.543], [2.891, 8.48, 19.774], [0.202, 1.517, 22.152], [2.73, 5.008, 21.954], [1.315, 6.762, 22.436], [4.156, 6.641, 20.209], [5.121, 1.864, 17.522], [0.2, 5.012, 22.15], [2.746, 8.141, 15.901], [6.927, 5.697, 18.09], [1.678, 5.083, 18.446], [3.227, 4.108, 13.303], [5.112, 3.809, 16.016], [9.077, 9.671, 14.063], [2.404, 6.632, 13.562], [5.434, 6.682, 18.777], [0.204, 1.357, 19.048], [7.637, 1.63, 18.385], [6.741, 8.583, 11.501], [6.762, 3.292, 20.287], [7.654, 3.466, 15.95], [10.153, 2.78, 16.716], [1.044, 3.109, 14.558], [6.782, 0.031, 13.138], [8.606, 6.123, 15.993], [4.519, 5.163, 18.269], [8.565, 1.922, 16.029], [1.776, 10.331, 16.856]]}, "structure_after_r2SCAN": {"cell_angstrom": [10.5, 10.5, 29.0], "elements": "O O O O O Si Si Si Si O Si Si O O O O O O O O Si Si O O Si Si O O O O Si O O Si Si O O Si O O Si Si Si Si O Si O O O O O O Si Si O O O Si O O O O O Si O O O O O Si O O Hf O Hf Hf Hf Hf O O O O O O O O O O O Hf O O O O O O O O O O O O O O Hf Hf Hf O O O O O Hf Hf Hf O O O O O Hf Hf Hf Hf Hf Hf O Hf O Hf Hf O O O O O Hf Hf O O Hf O O O Sr O O O Sr Sr O Mo O O Sr O O O Sr O Sr O Mo O", "tags": "01101001111001001110010101100011110000111111101110000111000000000011100122111121112121122122212112121221121221212121121212212222112211112122211211111111111111111111", "positions_angstrom": [[1.5, 6.109, 8.366], [7.856, 2.233, 12.001], [0.585, 5.328, 14.488], [9.453, 1.032, 5.039], [0.144, 6.728, 12.216], [4.208, 8.184, 6.044], [9.647, 2.476, 5.834], [9.383, 6.027, 11.436], [0.937, 6.649, 13.637], [4.638, 6.022, 14.675], [7.11, 3.672, 9.11], [3.072, 6.487, 8.233], [7.533, 4.379, 7.736], [9.455, 4.463, 12.01], [8.498, 3.562, 5.421], [2.8, 2.696, 7.358], [2.1, 1.578, 9.558], [10.537, 2.324, 11.226], [4.839, 5.922, 11.962], [9.347, 2.106, 7.397], [7.524, 4.675, 6.149], [9.074, 3.068, 11.314], [7.769, 8.031, 7.478], [2.512, 1.945, 12.089], [6.704, 9.218, 7.508], [0.15, 6.998, 8.774], [7.951, 6.579, 11.742], [3.265, 4.152, 5.274], [8.193, 6.123, 5.765], [9.105, 8.671, 5.238], [1.373, 1.446, 10.985], [5.262, 2.369, 12.601], [9.356, 0.326, 9.492], [6.516, 1.313, 12.248], [9.963, 10.041, 5.551], [0.976, 9.902, 5.031], [5.645, 8.907, 6.323], [2.952, 1.328, 8.223], [5.92, 0.64, 10.852], [0.918, 10.403, 11.159], [4.667, 5.189, 10.498], [3.888, 5.754, 13.306], [10.133, 9.648, 10.411], [3.811, 2.97, 12.184], [9.788, 6.107, 9.81], [2.338, 2.895, 5.802], [9.082, 9.214, 11.496], [3.824, 6.342, 9.692], [6.072, 4.71, 9.836], [3.351, 7.867, 7.398], [0.69, 3.065, 5.67], [9.98, 10.101, 7.173], [4.397, 5.188, 5.912], [5.858, 0.701, 9.258], [6.098, 9.511, 9.007], [3.885, 3.766, 10.749], [5.934, 4.643, 5.709], [2.359, 10.478, 5.646], [3.961, 5.355, 7.481], [3.424, 9.337, 5.224], [2.252, 0.192, 7.278], [2.692, 1.472, 5.052], [4.458, 0.77, 8.487], [8.807, 7.499, 6.371], [10.143, 7.243, 7.234], [4.354, 6.725, 5.297], [0.303, 8.48, 9.46], [8.513, 3.449, 9.854], [6.509, 2.168, 8.893], [9.003, 0.622, 7.954], [7.481, 0.161, 7.525], [0.643, 7.945, 14.55], [4.481, 4.942, 23.112], [5.631, 3.191, 23.537], [9.203, 1.322, 19.548], [3.593, 4.672, 19.427], [0.735, 6.595, 18.463], [0.611, 9.903, 17.63], [10.881, 3.201, 23.541], [9.887, 0.054, 16.331], [4.7, 7.859, 17.679], [2.055, 3.282, 19.931], [3.189, 3.199, 23.488], [9.616, 1.679, 14.195], [5.951, 4.943, 21.723], [4.847, 9.766, 15.599], [9.712, 6.62, 19.8], [5.95, 8.444, 21.721], [10.877, 10.2, 23.536], [3.84, 0.975, 16.308], [8.435, 10.198, 23.487], [8.477, 8.448, 21.529], [5.952, 1.446, 21.718], [4.481, 0.174, 18.879], [3.186, 10.196, 23.484], [2.152, 10.008, 19.844], [7.612, 8.158, 14.926], [3.23, 1.451, 21.529], [3.56, 2.178, 14.887], [3.228, 8.45, 21.524], [9.883, 3.302, 19.566], [5.628, 10.195, 23.534], [5.626, 6.693, 23.536], [7.169, 6.687, 19.877], [8.611, 8.349, 19.304], [1.816, 10.201, 22.011], [2.929, 1.402, 19.385], [8.479, 4.947, 21.532], [10.877, 6.697, 23.537], [2.742, 2.318, 17.581], [8.434, 6.701, 23.487], [7.555, 0.559, 15.613], [7.07, 3.195, 22.012], [6.148, 1.619, 18.912], [1.819, 3.201, 22.013], [9.936, 8.014, 17.671], [9.849, 9.884, 19.43], [8.481, 1.45, 21.53], [7.295, -0.011, 19.839], [8.438, 3.198, 23.488], [0.854, 3.334, 18.082], [4.479, 8.444, 23.11], [9.729, 8.448, 23.115], [8.575, 4.852, 19.338], [7.065, 6.695, 22.012], [9.732, 4.947, 23.116], [3.185, 6.7, 23.48], [4.484, 1.444, 23.112], [2.119, 6.784, 19.946], [6.695, 9.341, 16.082], [7.067, 10.196, 22.011], [0.7, 8.45, 21.725], [10.034, 5.054, 17.773], [4.561, 2.873, 19.537], [7.124, 8.295, 17.862], [2.013, 8.128, 17.858], [9.733, 1.45, 23.116], [3.361, 8.423, 19.348], [0.702, 1.454, 21.725], [3.23, 4.945, 21.527], [1.814, 6.699, 22.008], [4.675, 6.608, 19.825], [5.55, 1.85, 17.068], [0.7, 4.949, 21.723], [3.092, 8.071, 15.577], [7.371, 5.625, 17.703], [2.122, 5.025, 18.027], [3.37, 4.176, 13.21], [5.413, 3.837, 15.63], [9.41, 9.646, 13.917], [2.572, 6.714, 13.248], [5.891, 6.63, 18.379], [0.672, 1.297, 18.659], [8.164, 1.665, 17.93], [6.763, 8.536, 11.705], [7.249, 3.227, 19.86], [7.903, 3.349, 15.604], [10.454, 2.72, 16.415], [1.272, 3.024, 14.34], [6.808, 0.053, 13.138], [8.982, 6.161, 15.7], [4.938, 5.134, 17.847], [8.855, 1.856, 15.791], [2.223, 10.295, 16.505]]}, "run_times": ["melt and quench of 2 cells with the learned potential PET-MAD, 64 runs (164 atoms): 2,013 to 4,847 s each on 4 vCPUs (AMD EPYC, Intel Xeon).", "r²SCAN relaxation, 128 runs (164 atoms): 104 to 1,006 s each on 16 vCPUs (AMD EPYC, Intel Xeon).", "HSE06 single point, 4 runs (164 atoms): 482 to 941 s each on 16 vCPUs (AMD EPYC, Intel Xeon)."]}